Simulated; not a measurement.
{"series": "Loss of a proton from Cu(II) with n × 5-aminotetrazolate, at a net charge of +2 − n", "what_changes": "the number of ligands, n", "about": "These values are gathered from the members' own records, and the series may have further members that aren't given here. A pair of members is compared in the methods that have both. The methods disagree on it if two put it in opposite orders, each by more than any stated margin, and it's otherwise too close to tell if one is within that margin. Signs are counted likewise. A percentage is null where the mean size is within the margin. Agreement between methods doesn't show that they're right.", "quantities": [{"quantity": "pKa, with 12 outer waters", "methods_and_checks": ["Single points in def2-TZVPD and SMD water, with any CCSD(T) in a local approximation (DLPNO) and near its basis limit, on B3LYP-D4's structures and vibrations of the lowest forms that a learned potential proposed, at 25 °C. Any CCSD(T) has ωB97M-V's outer waters. All methods share their arrangements, which scatter by about 6 kJ/mol a solute, so small differences between members may be chance. Against 183 pKa values of complexes and oxoacids that were measured, or follow from measured constants, ωB97M-V's values with 12 outer waters were 1.6 powers of ten off on average (26% of their mean size), with a mean error of −0.3. The other methods' average misses were: PBE0-D3(BJ) 2.2, r²SCAN-D4 2.6, CCSD(T) 2.1 (on 81). Between like-charged cases that differ only in the ion or the ligand, the 1548 changes were off by 55% of their measured mean size, and 90% of the 1221 of a power of ten or more had the right sign. Within one oxidation state, the 563 changes were off by 80% of their measured mean size, and 85% of the 362 of a power of ten or more had the right sign. The check of ωB97M-V, whose marks were 2 powers of ten, 50% and 85%, was missed. "], "members": [{"member": "n = 1", "note": "[Cu(CH₂N₅)(H₂O)₅]⁺ ⇌ [Cu(CH₂N₅)(OH)(H₂O)₃] + H₂O + H⁺. Its record lists a doubt.", "ωB97M-V": 8.8, "PBE0-D3(BJ)": 5.2, "r²SCAN-D4": 5.0}, {"member": "n = 2", "note": "[Cu(CH₂N₅)₂(H₂O)₃] ⇌ [Cu(CH₂N₅)₂(OH)(H₂O)₂]⁻ + H⁺.", "ωB97M-V": 6.9, "PBE0-D3(BJ)": 5.3, "r²SCAN-D4": 4.7}], "agreement": {"margin": 0.5, "all methods": {"on_each_member's_sign": {"agree": 2, "disagree": 0}, "on_each_pair's_order": {"agree": 0, "disagree": 0, "too_close_to_tell": 1}}, "PBE0-D3(BJ) against ωB97M-V": {"on_each_member's_sign": {"agree": 2, "disagree": 0}, "on_each_pair's_order": {"agree": 0, "disagree": 0, "too_close_to_tell": 1}, "mean_difference": -2.6, "mean_absolute_difference_as_percent_of_the_mean_size": 33.1, "mean_absolute_difference_in_changes_between_members_as_percent_of_their_mean_size": 105.3}, "r²SCAN-D4 against ωB97M-V": {"on_each_member's_sign": {"agree": 2, "disagree": 0}, "on_each_pair's_order": {"agree": 0, "disagree": 0, "too_close_to_tell": 1}, "mean_difference": -3.0, "mean_absolute_difference_as_percent_of_the_mean_size": 38.2, "mean_absolute_difference_in_changes_between_members_as_percent_of_their_mean_size": 84.2}}}, {"quantity": "pKa, with no outer waters", "methods_and_checks": ["Single points in def2-TZVPD and SMD water, with any CCSD(T) in a local approximation (DLPNO) and near its basis limit, on B3LYP-D4's structures and vibrations of the lowest forms that a learned potential proposed, at 25 °C. Each species' form was chosen by ωB97M-V, allowing for outer waters, and so needn't be its lowest without them, or in another method. Against 184 pKa values of complexes and oxoacids that were measured, or follow from measured constants, ωB97M-V's values with no outer waters were 3.7 powers of ten off on average (61% of their mean size), with a mean error of −1.6. The other methods' average misses were: PBE0-D3(BJ) 3.7, r²SCAN-D4 3.6, LC-ωPBE-D3(BJ) 3.8, CCSD(T) 4.3 (on 98). Between like-charged cases that differ only in the ion or the ligand, the 1583 changes were off by 91% of their measured mean size, and 87% of the 1256 of a power of ten or more had the right sign. Within one oxidation state, the 564 changes were off by 118% of their measured mean size, and 85% of the 363 of a power of ten or more had the right sign. The check of ωB97M-V, whose marks were 2 powers of ten, 50% and 85%, was missed. "], "members": [{"member": "n = 1", "note": "[Cu(CH₂N₅)(H₂O)₅]⁺ ⇌ [Cu(CH₂N₅)(OH)(H₂O)₃] + H₂O + H⁺. Its record lists a doubt.", "ωB97M-V": 5.0, "PBE0-D3(BJ)": 6.8, "r²SCAN-D4": 4.8, "LC-ωPBE-D3(BJ)": 6.5}, {"member": "n = 2", "note": "[Cu(CH₂N₅)₂(H₂O)₃] ⇌ [Cu(CH₂N₅)₂(OH)(H₂O)₂]⁻ + H⁺.", "ωB97M-V": 7.3, "PBE0-D3(BJ)": 9.1, "r²SCAN-D4": 6.8, "LC-ωPBE-D3(BJ)": 9.5}], "agreement": {"margin": 0.5, "all methods": {"on_each_member's_sign": {"agree": 2, "disagree": 0}, "on_each_pair's_order": {"agree": 1, "disagree": 0}}, "PBE0-D3(BJ) against ωB97M-V": {"on_each_member's_sign": {"agree": 2, "disagree": 0}, "on_each_pair's_order": {"agree": 1, "disagree": 0}, "mean_difference": 1.8, "mean_absolute_difference_as_percent_of_the_mean_size": 29.3, "mean_absolute_difference_in_changes_between_members_as_percent_of_their_mean_size": 0.0}, "r²SCAN-D4 against ωB97M-V": {"on_each_member's_sign": {"agree": 2, "disagree": 0}, "on_each_pair's_order": {"agree": 1, "disagree": 0}, "mean_difference": -0.35, "mean_absolute_difference_as_percent_of_the_mean_size": 5.7, "mean_absolute_difference_in_changes_between_members_as_percent_of_their_mean_size": 13.0}, "LC-ωPBE-D3(BJ) against ωB97M-V": {"on_each_member's_sign": {"agree": 2, "disagree": 0}, "on_each_pair's_order": {"agree": 1, "disagree": 0}, "mean_difference": 1.85, "mean_absolute_difference_as_percent_of_the_mean_size": 30.1, "mean_absolute_difference_in_changes_between_members_as_percent_of_their_mean_size": 30.4}}}]}